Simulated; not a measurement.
{"formula": "Ba5Re3O15F", "space_group": "P6_3cm", "property": "orbital make-up of the electronic states", "method": {"name": "r²SCAN, with Löwdin's projections of the states", "program": "our DFT code", "known_error": "In our tests on 61 crystals, our DFT code and VASP agreed within 0.05 eV on a centre and 1 point on a share nine times in ten, but another choice of orbitals often changes a share by 10 to 60% of itself, and typically moves a centre by 0.1 eV, or by 0.3 for an early metal's d and 0.7 for a metal's p."}, "notes": ["Our DFT code projects the states on free atoms' orbitals, made orthogonal by Löwdin's method, and our own script averages over energy, so counts and shares are approximate.", "A shell's centre is the mean energy of the middle 80% of its filled states, over all its element's atoms, and its marks are the means around their 10% and 90% points. Its count includes its share of the bonds, so a formally empty shell has one too.", "What a shell has below the lowest energy that is counted, as in the 2s bands of N, O and F, is left out, so its count can be short.", "Energies are from the valence-band top, and states are counted down to −12 eV, or −17 for Ba 5p. A shell may have gaps between its marks, so its centre is a mean and needn't be a level. Weight in a distant band can pull a mark far out, and the centre too.", "The shares of the highest filled and the lowest empty state are means over any states that are degenerate with them. Those within 0.3 eV can differ, since a flatter band nearby can outweigh that state.", "The rest of the states lies in shells that aren't named, such as most elements' outer s, or in no orbital, as between the atoms. Most metals' empty p shells aren't projected on, so their neighbours' counts and shares take in part of that weight.", "The empty d shell of Ba is projected on for the shares, and not for the counts.", "The d shell of Ba is wide enough to take in part of the neighbours' states, so its weight in the filled states can be too high.", "These states are calculated without spin–orbit coupling, which would split Ba 5p and Re 5d.", "The remaining notes are on the crystal's structure and ground state.", "The gap in r²SCAN is typically 20 to 30% too narrow, by our tests."], "values": {"filled_shells": {"Ba 5p": {"electrons_per_atom": 5.9, "centre_eV": -10.33, "lower_mark_eV": -10.7, "upper_mark_eV": -9.0}, "Re 5d": {"electrons_per_atom": 3.8, "centre_eV": -4.91, "lower_mark_eV": -5.2, "upper_mark_eV": -4.5}, "O 2p": {"electrons_per_atom": 4.9, "centre_eV": -2.39, "lower_mark_eV": -5.0, "upper_mark_eV": -0.6}, "F 2p": {"electrons_per_atom": 5.8, "centre_eV": -1.99, "lower_mark_eV": -2.3, "upper_mark_eV": -1.7}}, "shares_within_0.3_eV_of_the_valence_band_top_percent": {"O 2p": 95, "Ba 5d": 3, "the rest": 2}, "shares_within_0.3_eV_of_the_conduction_band_bottom_percent": {"Re 5d": 54, "O 2p": 36, "Ba 5d": 5, "the rest": 4}, "shares_of_the_highest_filled_state_percent": {"O 2p": 96, "Ba 5d": 2, "the rest": 2}, "shares_of_the_lowest_empty_state_percent": {"Re 5d": 54, "O 2p": 34, "Ba 5d": 4, "the rest": 8}}, "structure": {"cell": {"a": 10.823, "c": 7.925}, "sites": [["Ba", "4b", "1/3", "2/3", 0], ["Ba", "6c", 0.255, 0, 0.2382], ["Re", "6c", 0.389, 0, 0.7946], ["O", "6c", 0.2899, 0, 0.6212], ["O", "12d", 0.132, 0.5558, 0.2544], ["O", "12d", 0.1324, 0.3867, 0.9355], ["F", "2a", 0, 0, 0.261]], "relaxed_in": "r²SCAN", "starting_structure": "a calculated one from the Open Quantum Materials Database"}, "ground_state": {"method": "r²SCAN", "program": "our DFT code", "energy_above_hull_meV_per_atom": 0, "magnetic_order": "none"}, "notes_on_the_results": {"notes": ["The highest energy at which Ba 5p holds most of the states is −9.72 eV, and the next band begins 4.35 eV above that."]}, "run_times": {"this_property": ["Our DFT code, r²SCAN single point with density of states, 2 runs (48 atoms, 36 k-points, 252-point k-mesh for the density of states): 2.6 to 2.8 min each on 16 vCPUs (AMD EPYC).", "Of these, the runs added for the analysis of the shells (methods run: r²SCAN) used 41 vCPU-minutes.", "Of these, the runs added for the analysis of the band edges (methods run: r²SCAN) used 44 vCPU-minutes.", "A calculation may also rest on runs that weren't added for it."]}}